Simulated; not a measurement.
{"formula": "LiV3O8", "space_group": "P2_1/m", "property": "large polarons", "method": {"name": "r²SCAN, by Fröhlich's model and Feynman's solution of it, from the band masses, the Born charges and the vibrations at Γ", "program": "dft", "known_error": "In our tests on six simple semiconductors and halides, the electrons' coupling lay within 20% of the value that follows from measurements in five (listed by Devreese, arXiv:cond-mat/0004497) and was half of it in CuCl (whose measured phonon we took from memory), and holes, edges of d or f bands and compounds of Pb, Bi or Po weren't tested."}, "notes": ["Masses are in electron masses, at the polar phonons' energy from each band edge, and α is the Fröhlich coupling. The model leaves out short-range forces, which can trap a carrier whatever its α.", "Here k is in the reciprocal vectors of the cell that is given.", "The remaining notes are on the crystal's structure and ground state.", "The gap in r²SCAN is typically 20 to 30% too narrow, by our tests."], "caution": "Some of these results are doubtful; see the notes after them.", "values": {"electron_frohlich_coupling": null, "electron_polaron_binding_meV": null, "electron_polaron_mass_m_e": null, "hole_frohlich_coupling": null, "hole_polaron_binding_meV": null, "hole_polaron_mass_m_e": null, "mean_longitudinal_polar_phonon_meV": null}, "structure": {"cell": {"a": 6.687, "b": 3.547, "c": 11.736, "beta": 104.67}, "sites": [["Li", "2e", 0.1839, 0.25, 0.1818], ["V", "2e", 0.6964, 0.25, 0.0381], ["V", "2e", 0.7304, 0.25, 0.3069], ["V", "2e", 0.8691, 0.25, 0.5808], ["O", "2e", 0.0527, 0.25, 0.4286], ["O", "2e", 0.1809, 0.25, 0.6758], ["O", "2e", 0.3928, 0.25, 0.9589], ["O", "2e", 0.5043, 0.25, 0.22], ["O", "2e", 0.6695, 0.25, 0.4506], ["O", "2e", 0.7628, 0.25, 0.6884], ["O", "2e", 0.8224, 0.25, 0.938], ["O", "2e", 0.8738, 0.25, 0.1731]], "relaxed_in": "r²SCAN", "starting_structure": "a calculated one from the Materials Project"}, "ground_state": {"method": "r²SCAN", "program": "dft", "energy_above_hull_meV_per_atom": 0, "magnetic_order": "none"}, "notes_on_the_results": {"notes": ["A polar vibration is so soft that the coupling depends on small errors in the forces. The lowest polar one lies at 9 cm⁻¹, and its kinetic energy is 95% Li. Adding (2.5 meV)² to the square of each vibration's energy changes the coupling by more than our limit of 8%.", "ε∞ is 5.12 and ε₀ is too large to be sure of, and 1/ε∞ − 1/ε₀, as a mean over directions, is 0.184. The longitudinal polar modes that screen most lie between 3 and 126 meV. One mean stands for them only roughly. Of all this, only ε∞ counts as a value.", "Electrons, at the zone-boundary point k = (0.5, 0, 0): the conductivity mass is 1.9, and α uses ⟨√m⟩² = 4.2. Summed over the polar modes, α is 8.76, and with a mean phonon of 38 meV the length √(ħ/2mω) is 4.9 Å. The polaron is bound by 425 meV, and its mass is 960. With the band's anisotropy, the coupling is taken to add to the polaron's mass as α = 13.53 would in a round band. By direction and band, the masses run from about 0.84 to 21 or more, so one mass stands for them only roughly. The polaron's binding and mass are unsure, since so strongly coupled a carrier may well trap itself and hop, which a large polaron's model doesn't describe. None of these numbers for the electrons counts as a value, since they rest on that soft vibration.", "Holes, at a point near k = (0.49, 0.45, −0.48): the conductivity mass is 4.2, and α uses ⟨√m⟩² = 4.9, over 2 bands. Summed over the polar modes, α is 9.28, and with a mean phonon of 40 meV the length √(ħ/2mω) is 4.4 Å. The polaron is bound by 481 meV, and its mass is 440. The bands' mixing, which is left out, would make the polaron heavier. By direction and band, the masses run from about 2.5 to 11 or more, so one mass stands for them only roughly. The polaron's binding and mass are unsure, since so strongly coupled a carrier may well trap itself and hop, which a large polaron's model doesn't describe. None of these numbers for the holes counts as a value, since they rest on that soft vibration.", "The lowest vibration at Γ, at 7i cm⁻¹, is too near zero to tell whether the crystal would distort."]}, "run_times": {"this_property": ["r²SCAN DFPT Γ-point phonons, permittivity and Born charges with their ground state (24 atoms, 60 k-points, further k-points of its own for the field's response): 47 s on 16 vCPUs (AMD EPYC).", "r²SCAN DFPT Γ-point phonons with their ground state (24 atoms, 210 k-points): 4.4 min on 16 vCPUs (AMD EPYC).", "r²SCAN single point with band energies, 2 runs (24 atoms, 40 k-points): 14 s (bands at 105 k-points) and 27 s (bands at 393 k-points) on 16 vCPUs (AMD EPYC).", "r²SCAN single point with band energies (24 atoms, 40 k-points, bands at 1 k-point): 11 s on 4 vCPUs (Intel Xeon).", "Together these used 95 vCPU-minutes."]}}